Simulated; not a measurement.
{"formula": "BaLaMgRuO6", "space_group": "I-4", "property": "magnetic ground state among collinear orders", "method": {"name": "r²SCAN", "program": "dft", "known_error": "On insulators without a U in our tests, it told rightly whether a magnet has a net moment or is an antiferromagnet in 124 of 135, missed measured ordered moments by 0.4 μB on average, and gave an order to 9 of 22 that really have none. Its competing phases and elements may have used one too. Put on one zero, their energies agreed within 0.13 meV per atom in nine of ten, but about one magnetic run in fifty ended in another state."}, "notes": ["The moments are spins alone, and a site's is that within a sphere whose radius is about 0.4 of its atom's shortest bond. That holds only a third to three quarters of a 4d or 5d ion's spin.", "A label such as O1 counts that element's sites, in the structure's order."], "caution": "Some of these results are doubtful; see the notes after them.", "structure": {"cell": {"a": 5.605, "c": 8.063}, "sites": [["Ba", "2a", 0, 0, 0], ["La", "2b", 0, 0, 0.5], ["Mg", "2c", 0, 0.5, 0.25], ["Ru", "2d", 0, 0.5, 0.75], ["O", "4f", 0, 0.5, 0.5074], ["O", "8g", 0.2007, 0.215, 0.7346]], "relaxed_in": "r²SCAN", "starting_structure": "a calculated one from the Materials Project"}, "values": {"magnetic_order": "antiferromagnetic", "kind_of_order_is_decided_in_this_method": true, "net_moment_μB_per_formula_unit": 0.0, "site_moments_μB": {"Ru": [1.54, -1.54], "O1": [0.13, -0.13], "O2": [0.12, -0.12]}, "list_of_orders": [{"order": "the ground state's order (spins opposed in all of the Ru–Ru pairs at 5.60 Å and half at 5.65 Å)", "energy_meV_per_magnetic_atom": -32}, {"order": "spins opposed in none of the Ru–Ru pairs at 5.60 Å and all at 5.65 Å", "energy_meV_per_magnetic_atom": -29}, {"order": "spins opposed in half of the Ru–Ru pairs at 5.60 Å and half at 5.65 Å", "energy_meV_per_magnetic_atom": -23}, {"order": "parallel spins", "energy_meV_per_magnetic_atom": 0}]}, "ground_state": {"method": "r²SCAN", "program": "dft", "energy_above_hull_meV_per_atom": 14}, "notes_on_the_results": {"notes": ["By their coarse meshes of k-points, the list's energies can be several meV off.", "Spins are opposed in all of the Ru–Ru pairs at 5.60 Å and in half at 5.65 Å. The spins form alternating (110) layers, 4.0 Å apart.", "This is the lowest state found from five collinear starts. The list's distances and energies, per Ru, are from rougher runs with fewer k-points, on the structure relaxed from parallel spins. With the full k-points, and relaxed only where that promised a gain, this state lies 32 meV per Ru below parallel spins. Relaxing this order promised next to no gain, so its structure is the one to which the parallel start relaxed. The list leaves out the state without moments, which lies at +965.", "Without a U, the gap in r²SCAN of a compound with moments on an open d shell can be several times too narrow.", "The ground state leaves out spin–orbit coupling, which is strong on Ru, and can change or remove the moments, and with them the order and any gap."]}}